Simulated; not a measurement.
{"material": "amorphous SiO₂/largely crystalline HfO₂ with an oxide layer of 50% Li and 50% Sn, at 3.6×10¹⁴ cations/cm²", "family": "thinner and thicker dipole layers between amorphous silica and largely crystalline hafnia", "design": {"dopant": "Sn", "codopant": "Li", "share": 50, "cations": 4}, "added_cations_1e14_per_cm2": {"Li": 1.81, "Sn": 1.81}, "method": "Learned potentials made this structure. NEP89 quenched the two films, and PET-MAD relaxed them, and then, with every mass set to 25 u, melted the middle of the stack at 5000 K, held it at 3200 K for 4.5 ps, cooled it to 1400 K in 9 ps and then to 100 K, and relaxed it. r²SCAN at 500 eV (PAW, Γ point, dipole correction) then relaxed it for up to 12 steps, towards 0.12 eV/Å. Atoms tagged 0 stayed where the potentials put them, and those tagged 2 moved as one body. The undoped stacks' and crystalline oxides' values were calculated beforehand in the DFT code, with the same PAW files. A threshold shift is the vacuum step of a blank, which is the same stack with a layer of HfO₂, less this stack's. The blank's layer has as many cations as this one. What HSE06 adds to the blank is taken from a blank with eight. No cell was tested for whether bonds still join the silica to the hafnia.", "check_against_measurements": "At this dose the method failed its check. With La, Al and Y, mean shifts from the blank were 0.165 V off, where predicting no shift gives 0.166, though the three came out in the measured order. From the stack with no layer, which wasn't the check's zero, they were 0.05 V off. The measured values were interpolated or scaled from other doses, and the other elements and quantities are unchecked at this one. No measured shift was compared for Li. No measured shift was compared for Sn.", "limits": "There is no silicon channel, gate metal or fixed charge, and the layer was put at the interface by hand. The potentials have no explicit long-range electrostatics. PET-MAD's energies favour large dipoles more than r²SCAN's do, so it probably exaggerates differences between layers. The slab's free faces can set its gap. The melt's height is fixed by an assumed volume for each oxide, which the added thickness mostly repeats.", "note": "This is one small glass. Its step scatters from glass to glass by 0.6 to 1.2 V, depending on the layer, so only the mean of many is a prediction. A state's shares are as the DFT code divides it among the atoms, and another division would give other shares.", "zero_of_the_shifts": "The blank only adds HfO₂ to HfO₂, which should shift nothing, yet its vacuum step lies 0.21 ± 0.05 V from that of the stack with no layer, for an unknown cause. So the zero of these shifts is unsure by about that much, and those from the blank were mostly more negative than the measured ones.", "threshold_shift_of_all_cells_V": {"mean": -0.306, "standard_error": 0.077, "cells": 124, "mean_from_the_stack_with_no_layer": -0.094}, "r2SCAN": {"vacuum_step_hafnia_less_silica_eV": -1.162, "slab_gap_eV": 2.9, "highest_filled_state_shares": {"O": 0.96, "Si": 0.0, "Hf": 0.04, "Sn": 0.0, "Li": 0.0}, "lowest_empty_state_shares": {"O": 0.55, "Si": 0.04, "Hf": 0.02, "Sn": 0.38, "Li": 0.01}, "threshold_shift_V": -0.436, "largest_force_left_eV_per_angstrom": 0.08, "dopants": {"Li": {"effective_coordination_number": 3.89, "oxygen_bond_angstrom": 2.071, "share_of_its_oxygens_on_Si": 0.62, "share_of_its_oxygens_on_Hf": 0.5}, "Sn": {"effective_coordination_number": 4.3, "oxygen_bond_angstrom": 1.999, "share_of_its_oxygens_on_Si": 0.5, "share_of_its_oxygens_on_Hf": 0.38}}, "Si_O_Si_bridges": 42, "oxygens_on_one_Si": 12, "O_O_bonds": 0}, "structure_from_the_learned_potentials": {"cell_angstrom": [10.5, 10.5, 28.0], "elements": "O O Si O O Si O Si Si O O O Si O O O O O O O O O O Si O O O O O Si Si O Si Si O O O O Si O O O O Si Si O Si Si Si O O Si Si O Si O O O Si O O O Si O Si O O Si O O O Si O O Hf O O O Hf O Hf O O O O O O Hf O O Hf O O O O O Hf O Hf O Hf O Hf O Hf Hf O Hf Hf Hf O Hf O O Hf O O Hf O Hf O Hf O O O O O O O O Hf Hf O Hf O O O O Hf O Hf O O O Sn Sn O Li Li O O O O", "tags": "101110010000011110111100011001100101111000100010100000101101001000011010121221211211122112111121122211222212222121212122112212211112111222211212111111111", "positions_angstrom": [[6.761, 6.724, 11.321], [4.267, 9.809, 9.074], [3.633, 0.551, 12.108], [0.003, 4.467, 14.306], [10.468, 0.169, 11.647], [1.011, 0.326, 7.026], [6.202, 9.382, 7.153], [6.45, 10.358, 12.04], [4.406, 6.244, 7.495], [1.91, 1.123, 5.925], [3.037, 5.492, 7.886], [6.726, 3.792, 5.466], [10.164, 8.204, 6.914], [1.174, 6.534, 10.155], [2.656, 4.34, 13.71], [2.424, 10.282, 12.892], [0.992, 2.341, 13.208], [7.624, 4.59, 7.884], [1.874, 9.167, 10.65], [4.889, 10.026, 11.779], [4.194, 1.708, 13.048], [3.035, 0.946, 10.623], [8.337, 10.475, 8.144], [10.288, 6.881, 9.455], [7.386, 8.302, 9.192], [1.964, 4.053, 9.663], [7.528, 9.218, 11.592], [5.408, 3.419, 7.747], [9.9, 5.67, 8.449], [1.158, 9.617, 12.088], [6.394, 6.441, 12.881], [10.489, 1.35, 7.732], [3.357, 1.663, 6.452], [1.801, 5.208, 10.787], [8.288, 2.269, 6.812], [0.734, 4.658, 11.912], [3.13, 5.679, 11.573], [0.33, 2.95, 16.573], [7.717, 7.876, 10.696], [9.252, 4.658, 5.962], [2.946, 2.609, 7.733], [0.332, 9.541, 6.301], [6.003, 7.799, 13.606], [2.288, 4.052, 8.061], [7.985, 3.82, 6.494], [8.599, 2.178, 9.448], [7.658, 2.515, 10.712], [4.647, 9.438, 7.533], [2.746, 10.16, 9.642], [0.233, 6.815, 6.279], [1.908, 10.267, 8.251], [6.268, 4.406, 8.737], [8.918, 1.454, 8.05], [4.84, 5.424, 6.129], [10.086, 4.232, 15.877], [10.433, 8.205, 8.528], [8.716, 2.894, 11.934], [6.647, 3.72, 10.19], [7.622, 9.087, 7.807], [9.201, 7.178, 10.644], [4.16, 0.255, 6.68], [5.475, 5.844, 8.704], [1.17, 3.916, 13.313], [4.175, 7.852, 7.286], [10.364, 5.351, 6.917], [8.543, 8.26, 6.754], [1.026, 4.237, 7.06], [3.531, 5.608, 13.16], [0.461, 8.61, 13.162], [4.233, 2.712, 5.536], [6.85, 1.214, 11.222], [5.255, 3.833, 6.151], [3.244, 5.825, 16.92], [6.817, 0.863, 22.474], [1.323, 2.718, 18.345], [6.82, 4.362, 22.484], [1.566, 0.861, 22.475], [5.554, 0.791, 18.882], [2.861, 9.603, 22.106], [8.257, 7.448, 18.401], [6.588, 6.267, 18.377], [9.587, 2.61, 20.715], [5.501, 7.916, 18.853], [10.348, 5.67, 16.574], [6.941, 2.641, 14.08], [9.258, 7.862, 22.527], [6.865, 6.109, 20.522], [6.818, 4.354, 15.026], [5.545, 4.414, 18.866], [6.862, 9.612, 20.517], [4.425, 4.205, 17.066], [5.1, 0.207, 15.894], [4.914, 8.196, 16.096], [8.356, 8.369, 14.989], [6.866, 2.619, 20.52], [3.111, 2.87, 17.704], [7.21, 2.832, 18.444], [1.614, 6.107, 20.522], [2.864, 2.606, 22.108], [6.818, 7.864, 22.476], [4.985, 9.752, 17.753], [0.75, 0.829, 18.772], [8.113, 9.609, 22.101], [4.334, 9.605, 20.715], [0.2, 0.86, 21.001], [8.114, 2.608, 22.105], [7.598, 5.59, 13.586], [8.114, 6.109, 22.108], [2.862, 6.104, 22.11], [0.199, 7.859, 21.002], [4.007, 7.856, 22.533], [5.312, 1.789, 14.68], [4.012, 4.355, 22.534], [0.349, 4.371, 18.945], [5.448, 7.857, 21.005], [0.322, 7.781, 18.891], [4.336, 6.107, 20.722], [6.486, 9.051, 15.051], [1.565, 7.856, 22.478], [0.203, 4.36, 21.005], [8.15, 4.715, 18.502], [8.249, 9.698, 18.472], [9.258, 0.857, 22.526], [9.585, 9.611, 20.709], [9.793, 9.755, 17.17], [4.006, 0.851, 22.528], [1.616, 2.616, 20.521], [4.722, 3.702, 15.143], [3.046, 9.157, 17.725], [6.966, 9.482, 17.099], [3.095, 7.498, 15.968], [5.453, 4.359, 21.009], [6.179, 2.797, 16.81], [1.137, 9.414, 18.123], [8.375, 1.218, 18.333], [4.338, 2.609, 20.721], [1.612, 9.607, 20.519], [9.262, 4.358, 22.528], [5.448, 0.857, 21.003], [9.635, 0.558, 14.656], [9.763, 6.032, 18.398], [1.569, 4.359, 22.483], [6.115, 5.599, 16.552], [9.586, 6.109, 20.718], [10.143, 9.093, 14.969], [9.766, 1.474, 12.914], [3.132, 6.859, 14.091], [9.177, 4.98, 12.662], [9.503, 1.268, 16.543], [6.575, 0.076, 13.656], [5.149, 5.389, 13.111], [1.249, 8.558, 16.067], [8.53, 3.865, 15.906]]}, "structure_after_r2SCAN": {"cell_angstrom": [10.5, 10.5, 28.0], "elements": "O O Si O O Si O Si Si O O O Si O O O O O O O O O O Si O O O O O Si Si O Si Si O O O O Si O O O O Si Si O Si Si Si O O Si Si O Si O O O Si O O O Si O Si O O Si O O O Si O O Hf O O O Hf O Hf O O O O O O Hf O O Hf O O O O O Hf O Hf O Hf O Hf O Hf Hf O Hf Hf Hf O Hf O O Hf O O Hf O Hf O Hf O O O O O O O O Hf Hf O Hf O O O O Hf O Hf O O O Sn Sn O Li Li O O O O", "tags": "101110010000011110111100011001100101111000100010100000101101001000011010121221211211122112111121122211222212222121212122112212211112111222211212111111111", "positions_angstrom": [[6.797, 6.729, 11.272], [4.267, 9.809, 9.074], [3.706, 0.608, 12.071], [-0.013, 4.347, 14.23], [10.562, 0.189, 11.601], [1.011, 0.326, 7.026], [6.202, 9.382, 7.153], [6.506, 10.387, 11.979], [4.406, 6.244, 7.495], [1.91, 1.123, 5.925], [3.037, 5.492, 7.886], [6.726, 3.792, 5.466], [10.164, 8.204, 6.914], [1.204, 6.564, 10.1], [2.686, 4.499, 13.734], [2.505, 10.355, 12.873], [1.17, 2.397, 13.036], [7.624, 4.59, 7.884], [1.955, 9.169, 10.65], [4.942, 10.051, 11.756], [4.311, 1.774, 12.984], [3.081, 0.98, 10.589], [8.337, 10.475, 8.144], [10.288, 6.881, 9.455], [7.386, 8.302, 9.192], [1.976, 4.064, 9.665], [7.587, 9.254, 11.544], [5.408, 3.419, 7.747], [9.9, 5.67, 8.449], [1.253, 9.649, 12.075], [6.486, 6.41, 12.837], [10.489, 1.35, 7.732], [3.357, 1.663, 6.452], [1.828, 5.255, 10.756], [8.288, 2.269, 6.812], [0.766, 4.741, 11.898], [3.144, 5.746, 11.534], [0.748, 3.046, 16.465], [7.749, 7.888, 10.685], [9.252, 4.658, 5.962], [2.946, 2.609, 7.733], [0.332, 9.541, 6.301], [6.248, 7.787, 13.593], [2.288, 4.052, 8.061], [7.985, 3.82, 6.494], [8.599, 2.178, 9.448], [7.686, 2.553, 10.707], [4.647, 9.438, 7.533], [2.764, 10.18, 9.634], [0.233, 6.815, 6.279], [1.908, 10.267, 8.251], [6.268, 4.406, 8.737], [8.918, 1.454, 8.05], [4.84, 5.424, 6.129], [10.333, 4.239, 15.863], [10.433, 8.205, 8.528], [8.794, 2.93, 11.88], [6.667, 3.749, 10.19], [7.622, 9.087, 7.807], [9.229, 7.182, 10.651], [4.16, 0.255, 6.68], [5.475, 5.844, 8.704], [1.251, 3.967, 13.262], [4.175, 7.852, 7.286], [10.364, 5.351, 6.917], [8.543, 8.26, 6.754], [1.026, 4.237, 7.06], [3.594, 5.727, 13.109], [0.589, 8.638, 13.149], [4.233, 2.712, 5.536], [6.857, 1.262, 11.188], [5.255, 3.833, 6.151], [3.582, 5.986, 16.844], [7.303, 1.082, 22.326], [1.747, 2.909, 18.234], [7.306, 4.582, 22.336], [2.052, 1.08, 22.326], [6.022, 0.91, 18.755], [3.347, 9.823, 21.957], [8.688, 7.682, 18.226], [7.035, 6.475, 18.227], [10.073, 2.83, 20.567], [5.977, 8.142, 18.723], [10.586, 5.74, 16.401], [7.228, 2.617, 14.082], [9.745, 8.082, 22.378], [7.351, 6.329, 20.374], [7.162, 4.317, 15.045], [5.983, 4.639, 18.735], [7.348, 9.832, 20.369], [4.795, 4.391, 17.002], [5.267, 0.353, 15.826], [5.26, 8.299, 16.048], [8.624, 8.396, 14.91], [7.352, 2.838, 20.372], [3.536, 3.013, 17.613], [7.705, 3.086, 18.246], [2.1, 6.326, 20.374], [3.35, 2.826, 21.96], [7.304, 8.083, 22.327], [5.319, 9.916, 17.655], [1.156, 1.036, 18.639], [8.599, 9.829, 21.952], [4.82, 9.825, 20.567], [0.686, 1.08, 20.852], [8.6, 2.828, 21.956], [7.699, 5.514, 13.477], [8.6, 6.329, 21.959], [3.349, 6.324, 21.962], [0.685, 8.079, 20.853], [4.493, 8.076, 22.384], [5.498, 1.864, 14.575], [4.498, 4.574, 22.386], [0.804, 4.595, 18.783], [5.934, 8.076, 20.856], [0.777, 7.966, 18.748], [4.822, 6.326, 20.573], [6.776, 9.108, 14.952], [2.052, 8.076, 22.329], [0.689, 4.579, 20.857], [8.586, 4.994, 18.417], [8.505, 9.918, 18.358], [9.744, 1.076, 22.377], [10.071, 9.83, 20.561], [10.12, 9.922, 17.064], [4.492, 1.071, 22.38], [2.102, 2.836, 20.373], [5.06, 3.827, 15.066], [3.394, 9.277, 17.592], [7.298, 9.724, 16.912], [3.413, 7.667, 15.912], [5.939, 4.578, 20.86], [6.468, 2.954, 16.767], [1.495, 9.62, 17.979], [8.782, 1.423, 18.204], [4.825, 2.829, 20.573], [2.098, 9.827, 20.37], [9.748, 4.577, 22.38], [5.934, 1.076, 20.854], [9.842, 0.653, 14.591], [10.202, 6.257, 18.259], [2.055, 4.579, 22.334], [6.522, 5.736, 16.431], [10.072, 6.329, 20.57], [10.377, 9.2, 14.963], [9.912, 1.545, 12.839], [3.313, 7.012, 14.034], [9.255, 4.929, 12.505], [9.852, 1.409, 16.471], [6.69, 0.13, 13.58], [5.182, 5.457, 12.976], [1.561, 8.729, 15.973], [8.814, 3.733, 16.128]]}, "run_times": ["melt and quench of 2 cells with the learned potential PET-MAD, 64 runs (153 atoms): 2,410 to 6,810 s each on 4 vCPUs (AMD EPYC, Intel Xeon).", "r²SCAN relaxation, 128 runs (153 atoms): 100 to 807 s each on 16 vCPUs (AMD EPYC, Intel Xeon).", "HSE06 single point, 4 runs (153 atoms): 536 to 932 s each on 16 vCPUs (AMD EPYC, Intel Xeon)."]}